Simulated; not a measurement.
{"material": "amorphous Sn₅₇In₃₂Ga₁₁ oxide", "family": "amorphous oxide semiconductors", "design": {"base": "Sn", "second": "Ga", "second_percent": 11, "third": "In", "third_percent": 32, "fourth": null, "fourth_percent": 0}, "nominal_atomic_percent": {"Ga": 3.95, "In": 11.49, "O": 64.09, "Sn": 20.47}, "method": "One cell of this glass, which learned potentials quenched from the melt and DFT then relaxed. One cell's values scatter about the glass's. Springs kept the hot anions from pairing. So fast a quench leaves more disorder than a real glass has, and the composition may really crystallise or unmix. VASP then calculated the cells in r²SCAN+rVV10 at one k-point, without spin. A cell counts as relaxed if no force is over 0.15 eV/Å. A learned potential proposes how the ions follow a strain or a field, and directions in which it slides are pinned. That can leave one cell's modulus a fifth too high. The moduli are Voigt's averages, an upper bound. Neighbours are counted within 1.32 times the cation's usual distance to its three nearest anions, and their means are over the cations. The mean bond length averages each kind of bond's median. The formation energy is from the elements' crystals and molecules, whose runs had their own cutoff and k-meshes, with no correction. The electrons' responses are plain r²SCAN's. ε∞ is from our DFT code, by perturbation theory on a 3×3×3 mesh, with the cells as VASP had relaxed them. The ions' part of κ is VASP's, with Born charges from a finite field at one k-point. The spectrum is VASP's, of independent electrons on a 3×3×3 mesh, with the empty bands raised by HSE06's shift. Tauc's line is fitted where α is 30,000 to 200,000 per cm, and no gap is given where it ends well below the cells' lowest transitions. The index is at 633 nm, from our DFT code's ε∞, with that spectrum's dispersion.", "check_against_measurements": {"summary": "Against measurements on dense films and bulk glasses of oxides and oxynitrides, this method's mean error, and its root-mean-square error in a change, were: density 1% low and 5% (45 cases); Young's modulus 18% low and 21% (29 cases); index 1% high and 3% (34 cases); dielectric constant κ 3% low and 37% (76 cases); Tauc gap 13% low and 23% (31 cases, and 1 with no value). Over amorphous materials of all sorts, they were 1% high and 2% for 50 bond lengths, and 1% high and 13% for 53 coordination numbers. No formation energy or thermal conductivity was compared. Those cases had ε∞ from VASP's finite field at one k-point, so the index and κ with our DFT code's ε∞ haven't been compared with measurements.", "properties": {"density": {"bar": "met", "least_change_taken_as_resolved": "12%"}, "Young's modulus": {"bar": "missed, with an error in a change of 21% (23% among films), against a bar of 11% and 64% for predicting no change", "least_change_taken_as_resolved": "26%"}, "refractive index": {"bar": "missed, with an error in a change of 4.1% among films, against a bar of 3.5% and 19% for predicting no change", "least_change_taken_as_resolved": "7%"}, "dielectric constant κ": {"bar": "missed, with an error in a change of 37% (45% among films), against a bar of 15% and 90% for predicting no change", "least_change_taken_as_resolved": "57%"}, "mean bond length": {"bar": "missed, with an error in a change of 2.7% among films, against a bar of 2% and 22% for predicting no change", "least_change_taken_as_resolved": "4%"}, "mean coordination number": {"bar": "missed, with an error in a change of 13% (15% among films), against a bar of 10% and 69% for predicting no change", "least_change_taken_as_resolved": "17%"}}}, "atoms_in_the_cell": {"Ga": 4, "In": 12, "O": 66, "Sn": 21}, "density_g_per_cm3": 6.418, "youngs_modulus_gpa": 110.395, "mean_coordination": 5.514, "mean_bond_length_angstrom": 2.07, "formation_energy_ev_per_atom": -1.774, "static_dielectric_constant": 13.811, "refractive_index": 2.106, "bulk_modulus_gpa": 115.094, "shear_modulus_gpa": 41.188, "electronic_dielectric_constant": 4.204, "hse06_gap_between_levels_at_gamma_ev": 2.239, "failures": [], "structure_from_the_learned_potential": {"cubic_cell_side_angstrom": 11.056, "positions_angstrom": {"Ga": [[0.623, 7.927, 7.782], [5.836, 10.607, 5.955], [1.246, 9.865, 10.186], [5.553, 6.018, 8.027]], "In": [[7.941, 0.907, 9.555], [8.969, 9.682, 6.685], [4.915, 0.308, 2.01], [10.933, 0.118, 3.734], [9.96, 1.801, 7.246], [2.634, 4.931, 1.661], [4.469, 0.604, 8.974], [9.109, 7.218, 3.895], [0.927, 8.012, 1.676], [8.353, 3.942, 9.969], [0.761, 4.945, 4.218], [9.808, 4.785, 1.82]], "O": [[1.089, 3.105, 11.006], [9.924, 7.852, 7.077], [1.035, 2.853, 4.874], [0.526, 9.727, 8.464], [3.844, 9.673, 2.723], [6.432, 8.321, 2.581], [8.869, 0.572, 3.657], [8.533, 0.447, 7.601], [6.155, 10.999, 4.224], [3.916, 3.647, 0.655], [1.958, 5.971, 10.968], [3.545, 2.707, 6.05], [4.239, 9.697, 5.756], [10.048, 4.827, 10.783], [4.846, 7.081, 0.687], [5.769, 4.179, 8.057], [6.725, 5.077, 10.828], [1.059, 1.644, 7.592], [6.243, 10.851, 9.496], [6.913, 8.826, 11.04], [10.277, 5.878, 5.168], [10.634, 6.658, 2.583], [11.033, 6.612, 8.997], [7.891, 5.942, 2.241], [2.13, 0.33, 4.901], [7.834, 3.014, 6.293], [2.099, 5.311, 5.843], [6.989, 7.05, 8.514], [2.499, 8.83, 11.056], [3.079, 10.456, 8.047], [3.277, 1.564, 2.413], [4.676, 8.427, 8.967], [9.664, 2.274, 9.454], [6.965, 0.387, 1.777], [0.736, 4.282, 2.302], [1.934, 4.342, 8.476], [3.784, 2.484, 9.398], [6.749, 2.581, 9.972], [1.744, 8.898, 6.225], [4.387, 5.702, 9.452], [0.934, 9.355, 3.344], [10.998, 8.968, 0.129], [10.653, 10.983, 5.916], [8.699, 5.11, 8.146], [1.261, 0.605, 10.571], [10.576, 3.683, 6.786], [8.785, 7.086, 10.865], [8.702, 9.07, 9.078], [4.082, 0.491, 0.094], [9.02, 9.046, 2.132], [5.163, 5.94, 3.309], [4.603, 6.733, 6.643], [2.621, 6.943, 2.219], [9.219, 0.118, 11.002], [2.35, 7.488, 8.38], [6.785, 9.426, 6.986], [5.553, 1.049, 7.047], [0.256, 1.228, 2.077], [8.779, 3.786, 3.56], [6.292, 3.004, 2.837], [3.502, 7.597, 4.456], [5.506, 4.35, 5.227], [8.53, 9.015, 4.726], [3.102, 4.258, 3.625], [9.028, 2.775, 1.022], [7.687, 5.93, 5.065]], "Sn": [[3.385, 7.265, 10.221], [8.013, 2.046, 2.616], [2.665, 9.461, 4.366], [7.584, 9.981, 3.188], [6.82, 4.775, 3.618], [10.63, 1.626, 0.253], [3.919, 5.645, 4.982], [6.914, 6.912, 0.723], [5.8, 2.917, 6.53], [5.147, 3.885, 10.094], [2.755, 1.965, 0.163], [1.41, 10.87, 6.933], [6.614, 8.99, 8.991], [2.803, 2.275, 4.177], [3.623, 8.499, 7.221], [8.945, 4.71, 6.134], [1.656, 3.448, 6.79], [0.721, 4.888, 9.853], [9.058, 6.982, 8.804], [4.49, 7.742, 2.597], [9.011, 9.17, 0.142]]}}, "structure_relaxed_by_dft": {"cubic_cell_side_angstrom": 11.043, "positions_angstrom": {"Ga": [[0.618, 7.902, 7.724], [5.822, 10.595, 5.949], [1.248, 9.844, 10.149], [5.553, 6.005, 8.019]], "In": [[7.939, 0.902, 9.553], [8.955, 9.685, 6.696], [4.915, 0.301, 2.018], [10.897, 0.097, 3.736], [9.943, 1.81, 7.232], [2.617, 4.914, 1.651], [4.458, 0.582, 8.974], [9.118, 7.237, 3.927], [0.931, 7.995, 1.667], [8.343, 3.934, 9.956], [0.755, 4.956, 4.214], [9.799, 4.804, 1.809]], "O": [[1.097, 3.107, 10.994], [9.879, 7.836, 7.048], [1.012, 2.855, 4.873], [0.495, 9.71, 8.432], [3.827, 9.663, 2.716], [6.421, 8.344, 2.599], [8.844, 0.591, 3.681], [8.502, 0.465, 7.585], [6.123, 11.013, 4.21], [3.916, 3.64, 0.653], [1.943, 5.97, 10.951], [3.54, 2.699, 6.026], [4.216, 9.692, 5.75], [10.041, 4.825, 10.759], [4.847, 7.088, 0.684], [5.766, 4.16, 8.048], [6.719, 5.068, 10.813], [1.059, 1.643, 7.585], [6.24, 10.836, 9.485], [6.915, 8.811, 11.036], [10.282, 5.897, 5.189], [10.625, 6.657, 2.597], [11.021, 6.579, 8.945], [7.878, 5.945, 2.234], [2.116, 0.323, 4.896], [7.838, 3.012, 6.274], [2.103, 5.309, 5.839], [6.984, 7.039, 8.537], [2.509, 8.825, 11.037], [3.059, 10.423, 8.048], [3.263, 1.552, 2.407], [4.677, 8.405, 8.949], [9.668, 2.271, 9.439], [6.969, 0.4, 1.765], [0.727, 4.265, 2.304], [1.972, 4.336, 8.471], [3.776, 2.468, 9.39], [6.734, 2.566, 9.975], [1.723, 8.867, 6.21], [4.385, 5.688, 9.449], [0.915, 9.326, 3.346], [10.992, 8.927, 0.106], [10.631, 10.975, 5.911], [8.659, 5.104, 8.132], [1.263, 0.6, 10.556], [10.577, 3.703, 6.809], [8.79, 7.073, 10.856], [8.696, 9.067, 9.066], [4.085, 0.47, 0.103], [9.032, 9.061, 2.145], [5.167, 5.938, 3.302], [4.604, 6.716, 6.625], [2.627, 6.929, 2.209], [9.226, 0.116, 10.993], [2.345, 7.476, 8.374], [6.765, 9.398, 6.978], [5.532, 1.046, 7.048], [0.235, 1.206, 2.08], [8.783, 3.797, 3.573], [6.299, 3.017, 2.826], [3.494, 7.586, 4.454], [5.51, 4.347, 5.222], [8.519, 9.037, 4.731], [3.1, 4.249, 3.616], [9.026, 2.786, 1.018], [7.686, 5.947, 5.07]], "Sn": [[3.383, 7.254, 10.208], [8.019, 2.057, 2.611], [2.65, 9.442, 4.356], [7.572, 9.986, 3.186], [6.827, 4.785, 3.623], [10.628, 1.627, 0.25], [3.918, 5.633, 4.968], [6.909, 6.894, 0.71], [5.805, 2.906, 6.518], [5.14, 3.871, 10.08], [2.76, 1.951, 0.163], [1.401, 10.856, 6.923], [6.607, 8.979, 8.988], [2.772, 2.271, 4.163], [3.62, 8.473, 7.205], [8.946, 4.716, 6.131], [1.662, 3.446, 6.786], [0.727, 4.875, 9.824], [9.052, 6.973, 8.792], [4.491, 7.736, 2.598], [9.014, 9.158, 0.15]]}}, "run_times": ["r²SCAN response to a field in our DFT code, 4 runs (103 atoms): 31 to 38 s each on one H100."]}